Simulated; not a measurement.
{"formula": "MnGeAs2", "space_group": "I-42d", "property": "relaxed structure and ground state", "method": {"name": "revPBE", "program": "dft", "in_general": "The crystal is relaxed with density functional theory in a plane-wave PAW code, using revPBE, a GGA functional, with spin. DFT starts from a learned potential's guess (PET-MAD or PET-OMat) where that lies near the starting structure, and from the starting structure too where the guess goes far. A few collinear magnetic orders are tried wherever a moment survives, and the relaxation keeps the starting symmetry unless such an order lowers it. All this is at 0 K, for perfectly ordered crystals, without zero-point energy, spin–orbit coupling, a Hubbard U or long-range dispersion forces."}, "values": {"volume_Å3_per_atom": 24.28, "density_g_per_cm3": 4.74, "formation_energy_eV_per_atom": -0.005, "band_gap_eV": 0.65, "least_direct_gap_eV": 0.84, "magnetic_order": "antiferromagnetic", "net_spin_moment_μB_per_formula_unit": 0.0, "largest_atomic_spin_moment_μB": 3.84}, "structure": {"cell": {"a": 5.875, "c": 11.256}, "sites": [["Mn", "4a", 0, 0, 0], ["Ge", "4b", 0, 0, 0.5], ["As", "8d", 0.2548, 0.25, 0.125]], "relaxed_in": "revPBE", "starting_structure": "a calculated one from the Alexandria database", "before_relaxation": {"space_group": "I-42d", "cell": {"a": 5.791, "c": 11.388}, "sites": [["Mn", "4a", 0, 0, 0], ["Ge", "4b", 0, 0, 0.5], ["As", "8d", 0.2445, 0.25, 0.125]]}}, "notes_on_the_results": {"notes": ["Relaxed MnGeAs₂: space group I-42d, 8 atoms in the primitive cell, 24.28 Å³ per atom, 4.74 g/cm³", "Neighbours: Mn has 4 As at 2.53 Å [MnAs₄ tetrahedron]. Ge has 4 As at 2.49 Å [GeAs₄ tetrahedron]. As has 2 Ge at 2.49 Å and 2 Mn at 2.53 Å.", "Formation energy: −0.005 eV per atom, from α-Mn (space group I-43m, taken as ferrimagnetic, unlike the real metal), Ge (space group Fd-3m) and grey As (space group R-3m).", "Magnetism: antiferromagnetic, with no net moment. Spins are opposed in all of the Mn–Mn pairs at 4.07 Å and in none at 5.88 Å. The spins form alternating (001) layers, 2.8 Å apart. The moments within atomic spheres, whose radii are about 0.4 of each atom's shortest bond and so grow with it, are Mn ±3.84 μB.", "This is the lowest state found from six collinear starts. On the structure relaxed from parallel spins, rougher runs with fewer k-points give the states these energies in meV per Mn, by the share of Mn–Mn pairs that are opposed: this order (all at 4.10 Å and none at 5.87 Å), −151; 3/4 at 4.10 Å and half at 5.87 Å, −127; half at 4.10 Å and all at 5.87 Å, −87; half at 4.10 Å and none at 5.87 Å, −85; parallel, 0. With each relaxed and with the full k-points, this state lies 160 meV per Mn below parallel spins. The list leaves out further states, from −79 up. In the list, the states at −87, −85 and 0 are metals.", "Band gap (revPBE): 0.65 eV, indirect, from Γ to the zone-boundary point k = (0, 0, 1). The least direct gap is 0.84 eV, at Γ. Here k is in the reciprocal axes of the conventional cell."]}, "run_times": {"this_calculation": ["The learned potential PET-OMat, first guess at the structure, which DFT may not use (8 atoms): 14 s on 4 vCPUs (AMD EPYC).", "revPBE single point, 7 runs (spin-polarised): from 8 s (8 atoms, 200 k-points, light settings) to 18 s (16 atoms, 100 k-points, light settings) on 4 vCPUs (AMD EPYC), summing to 83 s.", "revPBE single point, 3 runs (16 atoms, 108 k-points, spin-polarised, light settings): 9 to 16 s each on 16 vCPUs, summing to 40 s.", "revPBE relaxation, 2 runs (8 atoms, spin-polarised, 5 steps): 15 s (5×5×5 k-mesh) and 29 s (200 k-points) on 4 vCPUs (AMD EPYC).", "revPBE single point with band energies (8 atoms, 200 k-points, bands at 97 k-points, spin-polarised): 12 s on 16 vCPUs (AMD EPYC).", "revPBE single point with band energies (8 atoms, 200 k-points, bands at 6 k-points, spin-polarised): 13 s on 4 vCPUs (AMD EPYC).", "Together these used 24 vCPU-minutes."]}}